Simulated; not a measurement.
{"formula": "BiO(IO3)", "space_group": "Pca2_1", "property": "point defect", "of": {"defect": "C on O's site", "site": ["O", "4a", 0.1531, 0.7017, 0.227]}, "method": {"name": "HSE06 supercell at one k-point, with the atoms held where r²SCAN+rVV10 left them after a search in PBEsol, and corrected for its size", "program": "VASP 6.6.1, with our DFT code for the band gap and the permittivities, and pydefect 0.10.1 for the correction"}, "notes": ["Charges from +4 to −2 were calculated, in a supercell of 96 atoms whose images lie 11.4 Å apart. There, at one mean-value k-point, away from Γ, VASP relaxed 26 defect structures with PBEsol, and then, with r²SCAN+rVV10, the best at each charge that the defect held. A relaxation stops, often at its first step in the second functional, once it is predicted to gain under 4 meV more in the first or 8 meV in the second, and that gain is counted. One that runs out of steps may have up to 50 meV left. The size correction (after Kumagai and Oba) uses a static permittivity of 17 to 41 by axis. Of three sites it is on the one that is lowest at a charge of −2, by 0.58 and 1.30 eV in PBEsol. Its other charges were started only there, and on another site its levels may differ. Of the four sites that O has, only three were calculated.", "In such a compound of Bi, HSE06's gap may be too wide as well as too narrow, and the levels' depths err with it.", "The remaining notes are on the crystal's structure and ground state.", "Without spin–orbit coupling, a wide gap in r²SCAN+rVV10 of an oxide of Bi is typically within about 10% of the measured edge of absorption.", "With spin–orbit coupling a gap in r²SCAN+rVV10 is usually too narrow, so it needn't be nearer the real one than the gap without."], "caution": "Some of these results are doubtful; see the notes after them.", "structure": {"cell": {"a": 5.621, "b": 11.016, "c": 5.702}, "sites": [["Bi", "4a", 0.016, 0.1102, 0], ["I", "4a", 0.0021, 0.368, 0.4776], ["O", "4a", 0.1177, 0.2189, 0.3859], ["O", "4a", 0.1531, 0.7017, 0.227], ["O", "4a", 0.2398, 0.001, 0.7359], ["O", "4a", 0.2418, 0.4315, 0.1342]], "relaxed_in": "r²SCAN+rVV10", "starting_structure": "a measured one from the Crystallography Open Database"}, "values": {"host_band_gap_eV": 3.54, "stable_charges": [4, 2, -1, -2], "further_charges_may_be_stable": true, "transition_levels": [{"charges": "+4/+2", "above_valence_band_eV": 1.22, "below_conduction_band_eV": 2.32}, {"charges": "+2/-1", "above_valence_band_eV": 2.21, "below_conduction_band_eV": 1.33}, {"charges": "-1/-2", "above_valence_band_eV": 2.25, "below_conduction_band_eV": 1.29}]}, "ground_state": {"method": "r²SCAN+rVV10", "program": "our DFT code", "energy_above_hull_meV_per_atom": 0, "magnetic_order": "none"}, "notes_on_the_results": {"notes": ["VASP then ran HSE06 on seven of the defect's structures and on the perfect cell, with the atoms held. Those are the states that were stable in r²SCAN or might become so, and the hybrid hasn't tested any other charge. The valence-band top is the perfect cell's highest level, moved by r²SCAN's step from its k-point to the true top, and the gap of 3.5 eV is HSE06's by our DFT code. These values leave out spin–orbit coupling, which narrows the ground state's gap by 0.23 eV.", "As the Fermi level rises through the gap, the defect's charge goes from +4 to +2, then −1, then −2. (+4/+2) lies 1.22 eV above the valence-band top and 2.32 eV below the conduction-band bottom. It takes more than one electron at once (negative U), and there the charge +3 lies 0.25 eV higher. (+2/−1) lies 2.21 eV above the valence-band top and 1.33 eV below the conduction-band bottom. It takes more than one electron at once (negative U), and there the charge +1 lies 0.04 eV higher and 0 lies 0.88 eV higher. (−1/−2) lies 2.25 eV above the valence-band top and 1.29 eV below the conduction-band bottom.", "Counting from the valence-band top, the study from r²SCAN+rVV10's energies, in the same gap, has (+4/+2) at 1.14 eV; (+2/−1) at 2.14 eV; (−1/−2) at 2.18 eV.", "At a charge of −2, it has 1 O at 1.21 Å, where O had 1 I at 1.84 Å (of which 1 I is now 2.19 Å away), and lies 1.4 Å off the site, and one I atom has moved 1.1 Å off its site. At a charge of −1, with one unpaired electron and 76% of the atoms' spin on one C, one I and one O, it has 1 O at 1.19 Å, where O had 1 I at 1.84 Å (of which 1 I is now 2.10 Å away), and lies 1.4 Å off the site, and one I atom has moved 1.1 Å off its site. At a charge of +2, it has 1 O at 1.16 Å, where O had 1 I at 1.84 Å (of which 1 I is now 2.65 Å away), and lies 1.0 Å off the site, and 2 O atoms have moved 1.0 to 1.2 Å off their sites. At a charge of +4, it has 1 O at 1.14 Å, where O had 1 I at 1.84 Å (of which 1 I is now 2.77 Å away), and lies 1.1 Å off the site, and one I atom has moved 1.1 Å away from the defect's site.", "At a charge of +4, HSE06 leaves a force of 1.4 eV/Å, net of any in the perfect cell, on an atom, so that state might gain up to some tenths of an eV by relaxing.", "No charge more positive than +4 was calculated, though it may reach one, so a level may be missing. Only the nearest neighbours are listed, so longer bonds may be left out."], "on_the_method": {"known_error": "Only two deep acceptors' levels were checked, which were 0.06 and 0.13 eV deeper than measured."}}, "run_times": {"this_property": ["Our DFT code, r²SCAN single point (24 atoms, 24 k-points): 15 s on 4 vCPUs (AMD EPYC).", "Our DFT code, r²SCAN single point (24 atoms, 120 k-points): 10 s on 16 vCPUs (AMD EPYC).", "Our DFT code, r²SCAN single point with band energies, 3 runs (24 atoms, 24 k-points): from 13 s (bands at 48 k-points) to 21 s (bands at 61 k-points) on 16 vCPUs, summing to 54 s.", "Our DFT code, HSE06 single point with band energies (24 atoms, 24 k-points, bands at 4 k-points): 2.8 min on 16 vCPUs (AMD EPYC).", "Our DFT code, r²SCAN single point with band energies (24 atoms, 75 k-points, bands at 4 k-points): 31 s on 4 vCPUs (AMD EPYC).", "Our DFT code, r²SCAN DFPT Γ-point phonons, permittivity and Born charges with their ground state (24 atoms, 24 k-points, further k-points of its own for the field's response): 1.8 min on 16 vCPUs (AMD EPYC).", "Our DFT code, r²SCAN DFPT Γ-point phonons with their ground state (24 atoms, 100 k-points): 3.3 min on 16 vCPUs (AMD EPYC).", "pydefect, finite-size charge corrections, 33 runs: 2 to 3 s each on 4 vCPUs, summing to 82 s.", "Its runs, timed or not, include those on the perfect crystal, and the semilocal search for the defect's structures."]}}